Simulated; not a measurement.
{"formula": "MgMn2(PO4)2", "space_group": "C2/c", "property": "magnetic ground state among collinear orders", "method": {"name": "r²SCAN+U (U = 1.7 eV on Mn)", "program": "dft", "known_error": "On oxides and halides with a U in our tests, it told rightly whether a magnet has a net moment or is an antiferromagnet in 158 of 184, missed measured ordered moments by 0.3 μB on average, and gave an order to 10 of 11 that really have none. Its competing phases and elements may have used any of our builds. Put on one zero, their energies agreed within 0.13 meV per atom in nine of ten, but about one magnetic run in fifty ended in another state."}, "notes": ["The moments are spins alone, and a site's is that within a sphere whose radius is about 0.4 of its atom's shortest bond.", "A label such as Mn1 counts that element's sites, in the structure's order.", "In our tests on oxides of divalent Mn or Ni, the gap in r²SCAN with a U was mostly too narrow, by up to 1.8 eV."], "caution": "Some of these results are doubtful; see the notes after them.", "structure": {"cell": {"a": 15.958, "b": 4.908, "c": 17.162, "beta": 115.89}, "sites": [["Mg", "8f", 0.2381, 0.0783, 0.165], ["Mn", "4a", 0, 0, 0], ["Mn", "4e", 0, 0.6857, 0.25], ["Mn", "8f", 0.1328, 0.433, 0.9618], ["P", "8f", 0.1016, 0.469, 0.6331], ["P", "8f", 0.1579, 0.0517, 0.3789], ["O", "8f", 0.0123, 0.4733, 0.6466], ["O", "8f", 0.0793, 0.3486, 0.0528], ["O", "8f", 0.1082, 0.054, 0.7866], ["O", "8f", 0.1025, -0.0101, 0.9329], ["O", "8f", 0.1224, 0.1783, 0.6121], ["O", "8f", 0.187, 0.4151, 0.211], ["O", "8f", 0.1821, 0.358, 0.3817], ["O", "8f", 0.2472, 0.1245, 0.9215]], "relaxed_in": "r²SCAN+U (U = 1.7 eV on Mn)", "starting_structure": "a calculated one from the Materials Project"}, "values": {"magnetic_order": "antiferromagnetic", "kind_of_order_is_decided_in_this_method": true, "net_moment_μB_per_formula_unit": 0.0, "site_moments_μB": {"Mn1": [4.21, -4.21], "Mn2": [4.05, -4.05], "Mn3": [4.2, -4.2], "O3": [0.03, -0.03]}, "list_of_orders": [{"order": "the ground state's order (spins opposed in all of the Mn1–Mn3 pairs at 3.26 Å, all of the Mn2–Mn3 pairs at 3.36 Å, none of the Mn1–Mn3 pairs at 3.73 Å and half of the Mn3–Mn3 pairs at 3.83 Å)", "energy_meV_per_magnetic_atom": -11.4}, {"order": "spins opposed in half of the Mn1–Mn3 pairs at 3.26 Å, all of the Mn2–Mn3 pairs at 3.36 Å, half of the Mn1–Mn3 pairs at 3.73 Å and half of the Mn3–Mn3 pairs at 3.83 Å", "energy_meV_per_magnetic_atom": -10.6}, {"order": "spins opposed in all of the Mn1–Mn3 pairs at 3.26 Å, all of the Mn2–Mn3 pairs at 3.36 Å, all of the Mn1–Mn3 pairs at 3.73 Å and all of the Mn3–Mn3 pairs at 3.83 Å", "energy_meV_per_magnetic_atom": -10.2}, {"order": "parallel spins", "energy_meV_per_magnetic_atom": 0}]}, "ground_state": {"method": "r²SCAN+U", "program": "dft", "energy_above_hull_meV_per_atom": 36}, "notes_on_the_results": {"notes": ["By their coarse meshes of k-points, the list's energies can be several meV off.", "Spins are opposed in all of the Mn1–Mn3 pairs at 3.26 Å and in all of the Mn2–Mn3 pairs at 3.36 Å.", "This is the lowest state found from 43 collinear starts. The list's distances and energies, per Mn, are from rougher runs with fewer k-points, on the structure relaxed from parallel spins. With the full k-points, and relaxed only where that promised a gain, this state lies 11.4 meV per Mn below parallel spins. Relaxing this order promised next to no gain, so its structure is the one to which the parallel start relaxed. The list leaves out further states, from −10.2 up."]}}